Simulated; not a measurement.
{"material": "NiAl(110) on NiGe(011) (MnP structure)", "family": "metal films on silicides and a germanide", "design": {"metal": "NiAl(110)", "substrate": "NiGe(011)"}, "interface": "NiAl(110) on NiGe(011) (MnP structure)", "metal_structure": "caesium chloride", "model": "A clean film on a clean face, at 0 K. It is strained to a common cell with at least six of its atoms to a layer, and never to a smaller one or a multiple of that, even where the two lattices match, so it usually meets the face at many different sites. The work of adhesion is the work to part them, or twice the metal's surface energy if that is less. The contact angle follows from it by the Young–Dupré equation.", "method": "r²SCAN+rVV10 with PAW at 450 eV, in the DFT code. The learned potential PET-MAD searched for the face's reconstruction and the film's placing, and DFT relaxed the lowest that it found, with the ceramic's lower half held and the film's outer layers rigid. There is no dipole correction. Each material's crystal and surface energy, and an insulator's band edges, were calculated once beforehand, and aren't among this design's timed runs.", "check_against_measurements": {"summary": "No measurement of wetting was found for these crystals, so the values are unchecked. On insulating oxides and halides, the same method's changes were 0.73 J/m² off, against 0.84 for predicting none.", "properties": {}}, "warnings": ["The film is perfectly ordered, and none of its elements is let gather at a face. Its contact angle is only formal."], "work_of_adhesion_J_per_m2": 2.32, "work_to_part_J_per_m2": 2.32, "work_to_part_before_sides_relax_J_per_m2": 2.95, "work_to_part_by_PET_MAD_J_per_m2": 1.83, "given_back_as_sides_relax_J_per_m2": {"film": 0.3, "ceramic": 0.33}, "contact_angle_degrees": 81, "metal_surface_energy_J_per_m2": 2.0, "ceramic_surface_energy_mean_of_both_faces_J_per_m2": 1.6, "first_layer_above_highest_ceramic_atom_angstrom": 1.72, "first_layer_to_nearest_ceramic_atom": {"Al–Ge": {"least_angstrom": 2.42, "mean_angstrom": 2.62, "film_atoms": 12, "film_atoms_near_the_least": 9, "near_means_within_angstrom": 0.35}, "Al–Ni": {"least_angstrom": 2.55, "mean_angstrom": 2.69, "film_atoms": 12, "film_atoms_near_the_least": 12, "near_means_within_angstrom": 0.35}, "Ni–Ge": {"least_angstrom": 2.23, "mean_angstrom": 2.48, "film_atoms": 12, "film_atoms_near_the_least": 9, "near_means_within_angstrom": 0.35}, "Ni–Ni": {"least_angstrom": 2.71, "mean_angstrom": 2.85, "film_atoms": 12, "film_atoms_near_the_least": 11, "near_means_within_angstrom": 0.35}}, "in_the_top_angstrom_of_a_cell_of_the_bare_face": "2 Ge and 2 Ni", "area_angstrom2": 142.6, "film_principal_strains": [0.0539, -0.0235], "angle_as_laid_between_film_shortest_in_plane_bond_and_face_shortest_repeat_degrees": 35.2, "k_mesh": [3, 2, 1], "crystals": ["NiGe is indexed in Pnma, with a = 5.301 Å, b = 3.433 Å, c = 5.782 Å, as DFT relaxed it. It started from the Crystallography Open Database's entry 9008935, which PET-MAD relaxed first.", "NiAl is indexed in Pm-3m, with a = 2.857 Å, as DFT relaxed it. It started from the Crystallography Open Database's entry 9008802, which PET-MAD relaxed first."], "structure_relaxed_by_PET_MAD": {"cell_angstrom": [[5.301, 6.724, 0.0], [-10.602, 13.449, 0.0], [0.0, 0.0, 26.496]], "elements": ["Ge", "Ge", "Ge", "Ge", "Ge", "Ge", "Ge", "Ge", "Ni", "Ni", "Ni", "Ni", "Ni", "Ni", "Ni", "Ni", "Ni", "Ni", "Ni", "Ni", "Ni", "Ni", "Ni", "Ni", "Ge", "Ge", "Ge", "Ge", "Ge", "Ge", "Ge", "Ge", "Ge", "Ge", "Ge", "Ge", "Ge", "Ge", "Ge", "Ge", "Ni", "Ni", "Ni", "Ni", "Ni", "Ni", "Ni", "Ni", "Ni", "Ni", "Ni", "Ni", "Ni", "Ni", "Ni", "Ni", "Ge", "Ge", "Ge", "Ge", "Ge", "Ge", "Ge", "Ge", "Ge", "Ge", "Ge", "Ge", "Ge", "Ge", "Ge", "Ge", "Ni", "Ni", "Ni", "Ni", "Ni", "Ni", "Ni", "Ni", "Ni", "Ni", "Ni", "Ni", "Ni", "Ni", "Ni", "Ni", "Ge", "Ge", "Ge", "Ge", "Ge", "Ge", "Ge", "Ge", "Al", "Al", "Al", "Al", "Al", "Al", "Al", "Al", "Al", "Al", "Al", "Al", "Ni", "Ni", "Ni", "Ni", "Ni", "Ni", "Ni", "Ni", "Ni", "Ni", "Ni", "Ni", "Al", "Al", "Al", "Al", "Al", "Al", "Al", "Al", "Al", "Al", "Al", "Al", "Ni", "Ni", "Ni", "Ni", "Ni", "Ni", "Ni", "Ni", "Ni", "Ni", "Ni", "Ni", "Al", "Al", "Al", "Al", "Al", "Al", "Al", "Al", "Al", "Al", "Al", "Al", "Ni", "Ni", "Ni", "Ni", "Ni", "Ni", "Ni", "Ni", "Ni", "Ni", "Ni", "Ni", "Al", "Al", "Al", "Al", "Al", "Al", "Al", "Al", "Al", "Al", "Al", "Al", "Ni", "Ni", "Ni", "Ni", "Ni", "Ni", "Ni", "Ni", "Ni", "Ni", "Ni", "Ni"], "positions_angstrom": [[-0.943, 12.922, 5.501], [-6.244, 12.922, 5.501], [4.358, 6.198, 5.501], [-0.943, 6.198, 5.501], [-1.707, 9.56, 5.5], [-7.008, 9.56, 5.5], [-7.008, 16.284, 5.5], [-1.707, 2.836, 5.5], [-5.33, 8.204, 6.398], [-5.33, 14.928, 6.398], [-0.029, 1.479, 6.398], [-0.029, 8.204, 6.398], [-2.621, 11.566, 6.398], [-7.922, 11.566, 6.398], [2.68, 4.841, 6.398], [-2.621, 4.841, 6.398], [-0.074, 10.911, 6.594], [-5.375, 10.911, 6.594], [-5.375, 17.635, 6.594], [-0.074, 4.187, 6.594], [-2.576, 7.549, 6.593], [-2.576, 14.273, 6.593], [-7.877, 14.273, 6.593], [2.724, 7.549, 6.593], [-4.301, 12.902, 7.316], [-9.602, 12.902, 7.316], [1.0, 6.178, 7.316], [-4.301, 6.178, 7.316], [-3.65, 9.54, 7.316], [-3.65, 16.264, 7.316], [1.65, 2.815, 7.316], [1.65, 9.54, 7.316], [-1.036, 7.744, 8.42], [-1.036, 14.469, 8.42], [-6.336, 14.469, 8.42], [4.265, 7.744, 8.42], [-1.615, 11.106, 8.421], [-6.916, 11.106, 8.421], [-6.916, 17.831, 8.421], [-1.615, 4.382, 8.421], [-5.272, 9.715, 9.187], [-5.272, 16.44, 9.187], [0.029, 2.991, 9.187], [0.029, 9.715, 9.187], [-2.679, 13.078, 9.187], [-7.98, 13.078, 9.187], [2.622, 6.353, 9.187], [-2.679, 6.353, 9.187], [-0.027, 12.542, 9.511], [-5.304, 12.549, 9.51], [-5.313, 19.254, 9.534], [-0.002, 5.805, 9.453], [-2.638, 9.171, 9.515], [-2.638, 15.915, 9.497], [-7.924, 15.895, 9.516], [2.644, 9.172, 9.524], [-4.282, 7.763, 10.366], [-4.223, 14.508, 10.383], [-9.55, 14.491, 10.346], [1.029, 7.738, 10.405], [-3.7, 11.123, 10.369], [-3.67, 17.868, 10.428], [1.577, 4.384, 10.375], [1.57, 11.13, 10.381], [-1.032, 9.538, 11.339], [-6.425, 9.468, 11.326], [-6.252, 16.299, 11.321], [-1.078, 2.709, 11.349], [-1.638, 12.771, 11.36], [-6.863, 12.904, 11.323], [3.616, 6.037, 11.337], [-1.489, 6.022, 11.308], [-5.312, 11.417, 12.216], [-5.251, 18.259, 12.316], [-0.232, 4.622, 12.82], [0.019, 11.482, 12.398], [-2.63, 8.086, 12.098], [-2.675, 14.81, 12.347], [-7.821, 14.914, 12.277], [2.597, 8.003, 12.294], [-0.089, 7.42, 12.561], [-5.418, 7.362, 12.513], [-5.324, 14.297, 12.48], [-0.144, 0.683, 12.431], [-2.667, 10.776, 12.531], [-7.786, 10.953, 12.648], [2.665, 4.049, 12.48], [-2.635, 4.038, 12.472], [-4.459, 9.355, 12.992], [-4.295, 16.347, 13.192], [0.921, 2.596, 13.037], [0.917, 9.431, 13.044], [-3.663, 12.822, 13.033], [-8.838, 13.029, 13.049], [1.643, 5.974, 13.197], [-3.432, 6.166, 12.986], [-0.66, 8.638, 14.926], [-1.915, 4.795, 14.829], [2.113, 7.708, 14.99], [-3.2, 9.799, 15.065], [0.542, 12.642, 15.037], [-4.747, 14.662, 15.008], [-6.006, 10.885, 14.763], [-1.952, 13.772, 14.815], [-7.318, 15.993, 14.7], [-8.586, 11.812, 15.135], [-9.969, 17.27, 15.142], [-5.947, 19.819, 14.73], [1.332, 10.201, 15.128], [0.056, 6.233, 15.014], [-1.166, 2.244, 14.49], [-1.314, 11.19, 14.954], [-2.658, 7.25, 14.996], [-2.689, 16.156, 14.979], [-3.929, 12.221, 15.178], [-5.26, 8.433, 15.033], [-5.381, 17.36, 15.061], [-6.828, 13.469, 14.644], [-7.878, 18.468, 15.084], [-9.3, 14.552, 14.928], [-0.018, 10.658, 16.996], [-1.308, 6.723, 16.973], [2.728, 9.523, 16.94], [-2.6, 11.724, 17.016], [-3.965, 7.829, 16.993], [-3.998, 16.733, 16.995], [-5.378, 12.871, 16.947], [-6.64, 8.947, 16.966], [-6.625, 17.905, 17.024], [-7.953, 13.968, 16.899], [1.351, 5.638, 17.009], [-10.621, 15.14, 16.889], [0.715, 8.127, 16.951], [-0.675, 4.274, 17.028], [-7.243, 20.426, 16.959], [-1.94, 9.177, 16.985], [-3.278, 5.28, 16.942], [-3.332, 14.249, 16.938], [-4.673, 10.391, 16.935], [-0.702, 13.216, 16.97], [-6.014, 15.392, 16.951], [-7.267, 11.396, 17.01], [-8.589, 16.477, 16.93], [-4.675, 19.34, 16.93], [-0.658, 8.669, 18.976], [-1.984, 4.747, 18.976], [1.992, 7.549, 18.976], [-3.309, 9.79, 18.976], [0.667, 12.592, 18.976], [-4.634, 14.833, 18.976], [-5.959, 10.911, 18.976], [-1.984, 13.713, 18.976], [-7.284, 15.954, 18.976], [-8.61, 12.032, 18.976], [-9.935, 17.075, 18.976], [-5.959, 19.877, 18.976], [1.329, 10.07, 18.976], [0.004, 6.148, 18.976], [-1.321, 2.225, 18.976], [-1.321, 11.191, 18.976], [-2.646, 7.268, 18.976], [-2.646, 16.234, 18.976], [-3.972, 12.312, 18.976], [-5.297, 8.389, 18.976], [-5.297, 17.355, 18.976], [-6.622, 13.432, 18.976], [-7.947, 18.476, 18.976], [-9.272, 14.553, 18.976], [0.004, 10.631, 20.996], [-1.321, 6.708, 20.996], [2.654, 9.51, 20.996], [-2.646, 11.751, 20.996], [-3.972, 7.829, 20.996], [-3.972, 16.795, 20.996], [-5.297, 12.872, 20.996], [-6.622, 8.95, 20.996], [-6.622, 17.915, 20.996], [-7.947, 13.993, 20.996], [1.329, 5.587, 20.996], [-10.598, 15.114, 20.996], [0.667, 8.109, 20.996], [-0.658, 4.186, 20.996], [-7.284, 20.437, 20.996], [-1.984, 9.23, 20.996], [-3.309, 5.307, 20.996], [-3.309, 14.273, 20.996], [-4.634, 10.35, 20.996], [-0.658, 13.152, 20.996], [-5.959, 15.394, 20.996], [-7.284, 11.471, 20.996], [-8.61, 16.514, 20.996], [-4.634, 19.316, 20.996]]}, "structure_relaxed_by_DFT": {"cell_angstrom": [[5.301, 6.724, 0.0], [-10.602, 13.449, 0.0], [0.0, 0.0, 26.496]], "elements": ["Ge", "Ge", "Ge", "Ge", "Ge", "Ge", "Ge", "Ge", "Ni", "Ni", "Ni", "Ni", "Ni", "Ni", "Ni", "Ni", "Ni", "Ni", "Ni", "Ni", "Ni", "Ni", "Ni", "Ni", "Ge", "Ge", "Ge", "Ge", "Ge", "Ge", "Ge", "Ge", "Ge", "Ge", "Ge", "Ge", "Ge", "Ge", "Ge", "Ge", "Ni", "Ni", "Ni", "Ni", "Ni", "Ni", "Ni", "Ni", "Ni", "Ni", "Ni", "Ni", "Ni", "Ni", "Ni", "Ni", "Ge", "Ge", "Ge", "Ge", "Ge", "Ge", "Ge", "Ge", "Ge", "Ge", "Ge", "Ge", "Ge", "Ge", "Ge", "Ge", "Ni", "Ni", "Ni", "Ni", "Ni", "Ni", "Ni", "Ni", "Ni", "Ni", "Ni", "Ni", "Ni", "Ni", "Ni", "Ni", "Ge", "Ge", "Ge", "Ge", "Ge", "Ge", "Ge", "Ge", "Al", "Al", "Al", "Al", "Al", "Al", "Al", "Al", "Al", "Al", "Al", "Al", "Ni", "Ni", "Ni", "Ni", "Ni", "Ni", "Ni", "Ni", "Ni", "Ni", "Ni", "Ni", "Al", "Al", "Al", "Al", "Al", "Al", "Al", "Al", "Al", "Al", "Al", "Al", "Ni", "Ni", "Ni", "Ni", "Ni", "Ni", "Ni", "Ni", "Ni", "Ni", "Ni", "Ni", "Al", "Al", "Al", "Al", "Al", "Al", "Al", "Al", "Al", "Al", "Al", "Al", "Ni", "Ni", "Ni", "Ni", "Ni", "Ni", "Ni", "Ni", "Ni", "Ni", "Ni", "Ni", "Al", "Al", "Al", "Al", "Al", "Al", "Al", "Al", "Al", "Al", "Al", "Al", "Ni", "Ni", "Ni", "Ni", "Ni", "Ni", "Ni", "Ni", "Ni", "Ni", "Ni", "Ni"], "positions_angstrom": [[-0.943, 12.922, 5.501], [-6.244, 12.922, 5.501], [4.358, 6.198, 5.501], [-0.943, 6.198, 5.501], [-1.707, 9.56, 5.5], [-7.008, 9.56, 5.5], [-7.008, 16.284, 5.5], [-1.707, 2.836, 5.5], [-5.33, 8.204, 6.398], [-5.33, 14.928, 6.398], [-0.029, 1.479, 6.398], [-0.029, 8.204, 6.398], [-2.621, 11.566, 6.398], [-7.922, 11.566, 6.398], [2.68, 4.841, 6.398], [-2.621, 4.841, 6.398], [-0.074, 10.911, 6.594], [-5.375, 10.911, 6.594], [-5.375, 17.635, 6.594], [-0.074, 4.187, 6.594], [-2.576, 7.549, 6.593], [-2.576, 14.273, 6.593], [-7.877, 14.273, 6.593], [2.724, 7.549, 6.593], [-4.301, 12.902, 7.316], [-9.602, 12.902, 7.316], [1.0, 6.178, 7.316], [-4.301, 6.178, 7.316], [-3.65, 9.54, 7.316], [-3.65, 16.264, 7.316], [1.65, 2.815, 7.316], [1.65, 9.54, 7.316], [-1.036, 7.744, 8.42], [-1.036, 14.469, 8.42], [-6.336, 14.469, 8.42], [4.265, 7.744, 8.42], [-1.615, 11.106, 8.421], [-6.916, 11.106, 8.421], [-6.916, 17.831, 8.421], [-1.615, 4.382, 8.421], [-5.272, 9.715, 9.187], [-5.272, 16.44, 9.187], [0.029, 2.991, 9.187], [0.029, 9.715, 9.187], [-2.679, 13.078, 9.187], [-7.98, 13.078, 9.187], [2.622, 6.353, 9.187], [-2.679, 6.353, 9.187], [-0.025, 12.54, 9.496], [-5.307, 12.538, 9.504], [-5.309, 19.246, 9.521], [0.005, 5.796, 9.436], [-2.635, 9.166, 9.516], [-2.639, 15.901, 9.483], [-7.924, 15.891, 9.508], [2.647, 9.166, 9.524], [-4.278, 7.755, 10.368], [-4.227, 14.497, 10.366], [-9.558, 14.491, 10.341], [1.027, 7.735, 10.392], [-3.688, 11.121, 10.353], [-3.664, 17.862, 10.412], [1.585, 4.376, 10.365], [1.569, 11.126, 10.372], [-1.016, 9.521, 11.326], [-6.431, 9.441, 11.315], [-6.228, 16.268, 11.313], [-1.072, 2.704, 11.349], [-1.633, 12.747, 11.352], [-6.872, 12.867, 11.317], [3.606, 6.022, 11.327], [-1.5, 6.014, 11.288], [-5.311, 11.391, 12.192], [-5.257, 18.242, 12.298], [-0.252, 4.596, 12.778], [0.01, 11.456, 12.438], [-2.621, 8.085, 12.11], [-2.679, 14.784, 12.35], [-7.806, 14.883, 12.237], [2.604, 7.977, 12.285], [-0.084, 7.39, 12.536], [-5.427, 7.324, 12.528], [-5.327, 14.276, 12.459], [-0.162, 0.672, 12.416], [-2.657, 10.742, 12.517], [-7.786, 10.938, 12.626], [2.709, 4.023, 12.459], [-2.654, 4.015, 12.457], [-4.468, 9.338, 12.976], [-4.293, 16.331, 13.181], [0.947, 2.587, 12.997], [0.916, 9.393, 13.023], [-3.659, 12.79, 13.007], [-8.851, 13.017, 13.02], [1.633, 5.935, 13.174], [-3.422, 6.148, 12.978], [-0.662, 8.615, 14.886], [-1.918, 4.788, 14.808], [2.12, 7.686, 14.96], [-3.198, 9.776, 15.031], [0.53, 12.639, 15.003], [-4.757, 14.65, 14.982], [-6.02, 10.869, 14.741], [-1.964, 13.767, 14.788], [-7.313, 15.959, 14.674], [-8.596, 11.805, 15.1], [-9.985, 17.238, 15.109], [-5.967, 19.821, 14.7], [1.34, 10.194, 15.08], [0.05, 6.211, 14.978], [-1.211, 2.27, 14.397], [-1.334, 11.198, 14.897], [-2.664, 7.247, 14.97], [-2.694, 16.14, 14.952], [-3.952, 12.202, 15.141], [-5.273, 8.421, 15.003], [-5.396, 17.358, 15.027], [-6.818, 13.441, 14.58], [-7.879, 18.433, 15.044], [-9.317, 14.547, 14.88], [-0.025, 10.648, 16.937], [-1.309, 6.72, 16.922], [2.731, 9.522, 16.885], [-2.61, 11.712, 16.968], [-3.974, 7.82, 16.944], [-4.007, 16.722, 16.944], [-5.392, 12.854, 16.9], [-6.646, 8.932, 16.92], [-6.635, 17.89, 16.981], [-7.955, 13.95, 16.835], [1.347, 5.625, 16.954], [-10.64, 15.129, 16.833], [0.714, 8.136, 16.904], [-0.681, 4.292, 16.985], [-7.248, 20.388, 16.923], [-1.939, 9.162, 16.932], [-3.292, 5.276, 16.891], [-3.338, 14.228, 16.893], [-4.675, 10.377, 16.881], [-0.716, 13.202, 16.919], [-6.029, 15.397, 16.914], [-7.277, 11.371, 16.965], [-8.586, 16.437, 16.874], [-4.695, 19.348, 16.874], [-0.665, 8.661, 18.919], [-1.99, 4.738, 18.919], [1.985, 7.54, 18.919], [-3.316, 9.782, 18.919], [0.66, 12.584, 18.919], [-4.641, 14.825, 18.919], [-5.966, 10.903, 18.919], [-1.99, 13.704, 18.919], [-7.291, 15.946, 18.919], [-8.616, 12.023, 18.919], [-9.942, 17.067, 18.919], [-5.966, 19.868, 18.919], [1.322, 10.062, 18.919], [-0.003, 6.14, 18.919], [-1.328, 2.217, 18.919], [-1.328, 11.183, 18.919], [-2.653, 7.26, 18.919], [-2.653, 16.226, 18.919], [-3.978, 12.304, 18.919], [-5.304, 8.381, 18.919], [-5.304, 17.347, 18.919], [-6.629, 13.424, 18.919], [-7.954, 18.468, 18.919], [-9.279, 14.545, 18.919], [-0.003, 10.622, 20.939], [-1.328, 6.7, 20.939], [2.648, 9.502, 20.939], [-2.653, 11.743, 20.939], [-3.978, 7.821, 20.939], [-3.978, 16.786, 20.939], [-5.304, 12.864, 20.939], [-6.629, 8.941, 20.939], [-6.629, 17.907, 20.939], [-7.954, 13.985, 20.939], [1.322, 5.579, 20.939], [-10.604, 15.105, 20.939], [0.66, 8.101, 20.939], [-0.665, 4.178, 20.939], [-7.291, 20.429, 20.939], [-1.99, 9.222, 20.939], [-3.316, 5.299, 20.939], [-3.316, 14.265, 20.939], [-4.641, 10.342, 20.939], [-0.665, 13.144, 20.939], [-5.966, 15.386, 20.939], [-7.291, 11.463, 20.939], [-8.616, 16.506, 20.939], [-4.641, 19.308, 20.939]]}, "run_times": ["search of a film's placings with PET-MAD (192 atoms): 282 s on 16 vCPUs (AMD EPYC).", "r²SCAN+rVV10 relaxation of a slab, 5 runs (96 to 192 atoms): 106 to 1,625 s each on 16 vCPUs (AMD EPYC, Intel Xeon)."]}